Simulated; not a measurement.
{"formula": "MnFe4Ni15", "space_group": "P4/mmm", "property": "magnetic ground state among collinear orders", "method": {"name": "r²SCAN", "program": "dft", "known_error": "On metals of V to Ni other than oxides and halides in our tests, it told rightly whether a magnet has a net moment or is an antiferromagnet in 82 of 96, made strong magnets' net moments 14% too large on average, and gave moments to 13 of 22 that have no magnetic order. Its competing phases and elements may have used any of our builds. Put on one zero, their energies agreed within 0.13 meV per atom in nine of ten, but about one magnetic run in fifty ended in another state."}, "notes": ["The moments are spins alone, and a site's is that within a sphere whose radius is about 0.4 of its atom's shortest bond.", "A label such as Fe1 counts that element's sites, in the structure's order.", "Moments that are too large can reverse the polarisation's sign, as they do in iron.", "In our tests r²SCAN made most magnetic metals' net moments too large, a few by over half. A weak moment can be several times too large, and even a large one may not be real."], "caution": "Some of these results are doubtful; see the notes after them.", "values": {"magnetic_order": "ferromagnetic", "kind_of_order_is_decided_in_this_method": true, "net_moment_μB_per_formula_unit": 26.83, "magnetisation_T": 1.43, "site_moments_μB": {"Mn": 3.57, "Fe1": 3.17, "Fe2": 3.19, "Ni1": 0.79, "Ni2": 0.81, "Ni3": 0.8, "Ni4": 0.8, "Ni5": 0.79, "Ni6": 0.81}, "spin_polarisation_at_fermi_level_percent": -45, "list_of_orders": [{"order": "parallel spins", "energy_meV_per_magnetic_atom": 0}, {"order": "spins opposed in none of the Fe1–Fe2 pairs at 3.52 Å, 1/5 of the Fe2–Fe2 pairs at 3.52 Å, none of the Mn–Mn pairs at 3.52 Å and none of the Fe1–Mn pairs at 3.53 Å", "energy_meV_per_magnetic_atom": 24}, {"order": "Fe opposed to Mn (spins opposed in none of the Fe1–Fe2 pairs at 3.52 Å, none of the Fe2–Fe2 pairs at 3.52 Å, none of the Mn–Mn pairs at 3.52 Å and all of the Fe1–Mn pairs at 3.53 Å)", "energy_meV_per_magnetic_atom": 40}, {"order": "spins opposed in all of the Fe1–Fe2 pairs at 3.52 Å, none of the Fe2–Fe2 pairs at 3.52 Å, none of the Mn–Mn pairs at 3.52 Å and none of the Fe1–Mn pairs at 3.53 Å", "energy_meV_per_magnetic_atom": 51}]}, "structure": {"cell": {"a": 3.521, "c": 17.6}, "sites": [["Mn", "1a", 0, 0, 0], ["Fe", "2g", 0, 0, 0.2004], ["Fe", "2g", 0, 0, 0.4003], ["Ni", "1c", 0.5, 0.5, 0], ["Ni", "2e", 0, 0.5, 0.5], ["Ni", "2h", 0.5, 0.5, 0.2018], ["Ni", "2h", 0.5, 0.5, 0.4005], ["Ni", "4i", 0, 0.5, 0.1027], ["Ni", "4i", 0, 0.5, 0.3009]], "relaxed_in": "r²SCAN", "starting_structure": "a calculated one from the Alexandria database"}, "ground_state": {"method": "r²SCAN", "program": "dft", "energy_above_hull_meV_per_atom": 0}, "notes_on_the_results": {"notes": ["By their coarse meshes of k-points, the list's energies can be several meV off.", "The polarisation is averaged over about 0.1 eV, and is negative since it favours the minority spin.", "This is the lowest state found from 27 collinear starts. The list's distances and energies, per Mn or Fe or Ni atom, are from rougher runs with fewer k-points, on the structure relaxed from parallel spins. With the two compared states relaxed and with the full k-points, the best other state lies 23 meV per Mn or Fe or Ni atom higher. The list leaves out further states, from +45 up."]}}